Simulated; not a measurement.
{"formula": "AuRu2O3F6", "space_group": "Cm", "property": "core-level binding energy in X-ray photoemission", "of": {"line": "Ru 3d5/2"}, "method": {"name": "HSE06 without the valence electrons' spin–orbit coupling, with a core electron taken out of one atom in a supercell of 48 atoms, and the valence electrons relaxed (ΔSCF)", "program": "dft", "known_error": "In our tests without moments, this calculation in HSE06 put 15 measured lines of elements past Ti too low by 0.4 to 2.8 eV, so only differences between one element's crystals should be set against measurements."}, "notes": ["Counted from the valence band's top, an energy tells as much of that top as of the atom's charge, and a spectrum that is counted from the Fermi level would lie higher.", "The sites of Ru are numbered as the structure lists them, and a value without a site is the mean over its atoms.", "The energies are the calculation's own, with no measured line to set their scale. In the supercell, the DFT code's search for a lower state of the electrons was off. Satellites, vibrations and surfaces are left out.", "The remaining notes are on the crystal's structure and ground state.", "The magnetic orders were compared without spin–orbit coupling, which is strong on Ru, and can change which is lowest.", "r²SCAN can choose the wrong magnetic order, or give one to a crystal that really has none."], "caution": "The crystal's structure or ground state is in some doubt; see the notes after the results.", "structure": {"cell": {"a": 9.005, "b": 5.48, "c": 7.48, "beta": 109.15}, "sites": [["Au", "2a", 0, 0, 0], ["Ru", "2a", 0.3281, 0, 0.6588], ["Ru", "2a", 0.5997, 0, 0.4031], ["O", "2a", 0.4209, 0, 0.473], ["O", "4b", 0.1919, 0.25, 0.5664], ["F", "2a", 0.2821, 0, 0.888], ["F", "2a", 0.7653, 0, 0.303], ["F", "4b", 0.4957, 0.2395, 0.7939], ["F", "4b", 0.4966, 0.2423, 0.205]], "relaxed_in": "r²SCAN", "starting_structure": "a calculated one from the Alexandria database"}, "values": {"binding_energy_from_the_valence_band_top_eV": 280.68, "binding_energy_from_the_valence_band_top_by_site_eV": {"Ru1": 280.7, "Ru2": 280.67}, "counted_from": "the valence band's top"}, "ground_state": {"method": "r²SCAN", "program": "dft", "energy_above_hull_meV_per_atom": 56, "magnetic_order": "ferrimagnetic"}, "notes_on_the_results": {"notes": ["The same calculation in plain r²SCAN gives a mean of 282.62 eV. Part of that difference is the core's own, and alike in all of the element's crystals.", "The spins were started in the crystal's ferrimagnetic order. The calculated moment on Ru, if it is real, would split the line into a multiplet. The hole's spin is lined up with it in the cheaper way, and only that one energy is given. Whether the hole leaves its atom in the same spin state isn't checked.", "The hole leaves the supercell charged. The DFT code adds 0.26 eV for its periodic images, with the electrons' permittivity of 5.9 to 12.5 that it gives in PBEsol+U.", "The DFT code warns that with the hole at Ru2 the electrons may not have ended in the intended state or in the lowest, so that energy is less sure.", "The remaining notes are on the crystal's structure and ground state.", "The crystal's relaxation began in space group C2/m with 12 atoms in the primitive cell, and didn't keep that symmetry.", "Without a U, the gap in r²SCAN of a compound with moments on an open d shell can be several times too narrow."]}, "run_times": {"this_property": ["HSE06 single point (12 atoms, 48 k-points, spin-polarised): 36 s on 16 vCPUs (AMD EPYC).", "PBEsol+U DFPT permittivity and Born charges with their ground state (12 atoms, 192 k-points, further k-points of its own for the field's response, spin-polarised): 78 s on 16 vCPUs (AMD EPYC).", "pydefect, image-charge correction: 2 s on 4 vCPUs (AMD EPYC).", "HSE06 ΔSCF core-level binding energy from a ground state and a core-hole run, 2 runs (48 atoms, 12 k-points, spin-polarised): 18 to 21 min each on 32 vCPUs.", "r²SCAN single point (12 atoms, 48 k-points, spin-polarised): 8 s on 4 vCPUs (AMD EPYC).", "r²SCAN ΔSCF core-level binding energy from a ground state and a core-hole run, 2 runs (48 atoms, 12 k-points, spin-polarised): 3.6 to 3.9 min each on 16 vCPUs (Intel Xeon).", "Together these used 23 vCPU-hours."]}}